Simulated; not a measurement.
{"formula": "NaSn(C2O4)F·H2O", "space_group": "P-1", "property": "Seebeck coefficient against doping and temperature", "of": {"carriers": "electrons"}, "method": {"name": "Boltzmann equation at a constant relaxation time, on r²SCAN's bands with spin–orbit coupling and without rVV10", "program": "The DFT code and BoltzTraP2 26.3.1", "known_error": "In our only tests with gaps over 1 eV in r²SCAN, on three oxides and TiCoSb, whose gaps reach 2.2 eV, it fell short of all 14 measured coefficients, typically by a third."}, "notes": ["BoltzTraP2 interpolated the bands from 216 k-points that symmetry leaves distinct, and misses further points near the edges by about 1 meV.", "Each mass is that of one parabolic band with as many electrons and the same conductivity or Seebeck coefficient.", "The values without an axis are for grains of all orientations side by side. In so low a symmetry the axes are the conductivity's principal ones, which are found anew at each doping and temperature.", "While one sign of carrier conducts, the coefficient depends on how the relaxation time changes with energy, and not on its length. The second set of values has scattering in proportion to the density of states, which in doped crystals missed measurements by more, nearly always falling short, and sometimes had the wrong sign.", "The highest power factor is sought among the dopings of 10¹⁷ to 10²¹ per cm³ that give the coefficient the carriers' own sign, and leave the Fermi level within 0.5 eV of the gap.", "Doping only moves the Fermi level in the static crystal's bands, which is crude at 10²¹ per cm³. Phonon drag and polarons are left out, and whether the crystal can be so doped or so heated isn't calculated.", "The remaining notes are on the crystal's structure and ground state.", "The gap in r²SCAN+rVV10 is typically 20 to 30% too narrow, by our tests."], "caution": "Some of these results are doubtful; see the notes after them.", "structure": {"cell": {"a": 5.938, "b": 6.937, "c": 8.147, "alpha": 109.72, "beta": 108.01, "gamma": 97.42}, "sites": [["Na", "2i", 0.0843, 0.2576, 0.4847], ["Sn", "2i", 0.0822, 0.239, 0.9572], ["H", "2i", 0.3021, 0.7051, 0.8094], ["H", "2i", 0.369, 0.683, 0.633], ["C", "2i", 0.3711, 0.7765, 0.3585], ["C", "2i", 0.4756, 0.8154, 0.2168], ["O", "2i", 0.1432, 0.7642, 0.3197], ["O", "2i", 0.2492, 0.6235, 0.675], ["O", "2i", 0.2979, 0.1522, 0.7388], ["O", "2i", 0.322, 0.8082, 0.066], ["O", "2i", 0.4876, 0.2396, 0.5021], ["F", "2i", 0.0336, 0.0846, 0.1766]], "relaxed_in": "r²SCAN+rVV10", "starting_structure": "a measured one from the Crystallography Open Database"}, "values": {"net_doping_per_cm3": [1e+18, 1e+19, 1e+20, 1e+21], "seebeck_coefficient_microvolt_per_K": {"300 K": [-708, -510, -314, -129], "600 K": [-757, -559, -360, -158], "900 K": [-775, -577, -378, -174]}, "seebeck_coefficient_with_scattering_by_density_of_states_microvolt_per_K": {"300 K": [-650, -452, -256, -88], "600 K": [-739, -540, -343, -154], "900 K": [-777, -579, -381, -185]}, "seebeck_coefficient_by_axis_microvolt_per_K": {"best conducting": {"300 K": [-718, -520, -324, -140], "600 K": [-765, -566, -368, -165], "900 K": [-779, -580, -382, -177]}, "second": {"300 K": [-683, -485, -288, -103], "600 K": [-738, -540, -341, -141], "900 K": [-765, -567, -368, -167]}, "third": {"300 K": [-716, -518, -319, -119], "600 K": [-752, -553, -354, -148], "900 K": [-773, -574, -376, -172]}}, "conductivity_over_relaxation_time_1e18_per_ohm_m_s": {"300 K": [0.0051, 0.051, 0.5, 4.2], "600 K": [0.0034, 0.034, 0.33, 2.9], "900 K": [0.0025, 0.025, 0.25, 2.2]}, "conductivity_over_relaxation_time_by_axis_1e18_per_ohm_m_s": {"best conducting": {"300 K": [0.0093, 0.093, 0.92, 8.1], "600 K": [0.0066, 0.066, 0.65, 5.9], "900 K": [0.005, 0.05, 0.5, 4.5]}, "second": {"300 K": [0.0041, 0.041, 0.39, 2.9], "600 K": [0.0022, 0.022, 0.22, 1.8], "900 K": [0.0015, 0.015, 0.15, 1.3]}, "third": {"300 K": [0.0019, 0.019, 0.19, 1.6], "600 K": [0.0013, 0.013, 0.12, 1.1], "900 K": [0.00091, 0.0091, 0.09, 0.79]}}, "fermi_level_above_the_conduction_band_bottom_eV": {"300 K": [-0.16, -0.1, -0.04, 0.04], "600 K": [-0.37, -0.25, -0.13, 0.0], "900 K": [-0.59, -0.41, -0.23, -0.04]}, "conductivity_mass_in_electron_masses": {"300 K": [5.5, 5.5, 5.6, 6.7], "600 K": [8.4, 8.4, 8.5, 9.7], "900 K": [11, 11, 11, 13]}, "seebeck_mass_in_electron_masses": {"300 K": [5.3, 5.3, 5.3, 4.9], "600 K": [3.9, 3.9, 3.8, 3.3], "900 K": [3.0, 3.0, 2.9, 2.6]}, "highest_power_factor_over_relaxation_time_1e10_W_per_m_K2_s": {"300 K": 7.7, "600 K": 7.7, "900 K": 6.9}, "doping_at_that_power_factor_per_cm3": {"300 K": 6e+20, "600 K": 7e+20, "900 K": 7e+20}, "seebeck_coefficient_at_that_power_factor_microvolt_per_K": {"300 K": -173, "600 K": -196, "900 K": -202}, "gap_of_these_bands_eV": 3.02}, "ground_state": {"method": "r²SCAN+rVV10", "program": "dft", "energy_above_hull_meV_per_atom": 109, "magnetic_order": "none"}, "notes_on_the_results": {"notes": ["The electrons are so heavy that they may hop rather than move in bands, which the calculation assumes.", "The bands have a gap of 3.02 eV, against a gap of 3.02 eV without spin–orbit coupling.", "Within 0.3 eV of their bottom, the conduction bands have minima at the zone-boundary point k = (0, 0, 0.5) (one valley) and at a point near k = (0.13, −0.13, 0) (2 valleys, 0.27 eV higher). Here k is in the reciprocal axes of the conventional cell. Valleys with a barrier of under 15 meV between them count as one.", "The remaining notes are on the crystal's structure and ground state.", "Its volume ends 6% smaller than in the measured structure from which it began."]}, "run_times": {"this_property": ["r²SCAN single point (24 atoms, 36 k-points): 11 s on 4 vCPUs (AMD EPYC).", "r²SCAN single point (24 atoms, 175 k-points): 17 s on 16 vCPUs (AMD EPYC).", "r²SCAN single point with band energies, 3 runs (24 atoms, 36 k-points): from 8 s (bands at 45 k-points) to 13 s (bands at 150 k-points) on 16 vCPUs (AMD EPYC), summing to 29 s.", "r²SCAN+SOC single point with band energies, 2 runs (24 atoms, 36 k-points): 39 s (bands at 88 k-points) and 62 s (bands at 168 k-points) on 16 vCPUs (AMD EPYC).", "BoltzTraP2, band interpolation and Boltzmann transport (24 atoms, 6 bands, 216 irreducible k-points): 3 s on 4 vCPUs (Intel Xeon).", "BoltzTraP2, band interpolation and search for valleys (24 atoms, 6 bands, 216 irreducible k-points): 2 s on 4 vCPUs (Intel Xeon).", "Together these used 40 vCPU-minutes."]}}